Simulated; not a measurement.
{"material": "amorphous SiO₂/largely crystalline HfO₂ with an oxide layer of 50% Ga and 50% Po", "family": "dipole layers between amorphous silica and largely crystalline hafnia", "design": {"dopant": "Ga", "codopant": "Po", "share": 50}, "added_cations_1e14_per_cm2": {"Ga": 3.63, "Po": 3.63}, "method": "Learned potentials made this structure. NEP89 quenched the two films, and PET-MAD relaxed them, and then, with every mass set to 25 u, melted the middle of the stack at 5000 K, held it at 3200 K for 4.5 ps, cooled it to 1400 K in 9 ps and then to 100 K, and relaxed it. r²SCAN at 500 eV (PAW, Γ point, dipole correction) then relaxed it for up to 12 steps, towards 0.12 eV/Å. Atoms tagged 0 stayed where the potentials put them, and those tagged 2 moved as one body. The undoped stacks' and crystalline oxides' values were calculated beforehand in the DFT code, with the same PAW files. A threshold shift is the vacuum step of a blank, which is the same stack with a layer of HfO₂, less this stack's.", "check_against_measurements": "This method missed its check: for six elements, differences between mean shifts were 0.32 V off, where 0.25 was allowed and predicting no change gives 0.44. That supports a large change's direction, and not its size. The other quantities are unchecked. No measured shift was compared for Ga. No measured shift was compared for Po.", "limits": "There is no silicon channel, gate metal or fixed charge, and the layer was put at the interface by hand. The potentials have no explicit long-range electrostatics. PET-MAD's energies favour large dipoles more than r²SCAN's do, so it probably exaggerates differences between layers. The slab's free faces can set its gap. The melt's height is fixed by an assumed volume for each oxide, which the added thickness mostly repeats.", "note": "This is one small glass. Its step scatters from glass to glass by 0.6 to 1.2 V, depending on the layer, so only the mean of many is a prediction. A state's shares are as the DFT code divides it among the atoms, and another division would give other shares.", "zero_of_the_shifts": "The blank only adds HfO₂ to HfO₂, which should shift nothing, yet its vacuum step lies 0.26 ± 0.05 V from that of the stack with no layer, for an unknown cause. So the zero of these shifts is unsure by about that much, and those from the blank were mostly more negative than the measured ones.", "threshold_shift_of_all_cells_V": {"mean": -0.516, "standard_error": 0.066, "cells": 127, "mean_from_the_stack_with_no_layer": -0.252}, "r2SCAN": {"vacuum_step_hafnia_less_silica_eV": -2.257, "slab_gap_eV": 4.037, "highest_filled_state_shares": {"Si": 0.01, "O": 0.93, "Hf": 0.03, "Ga": 0.02, "Po": 0.01}, "lowest_empty_state_shares": {"Si": 0.03, "O": 0.47, "Hf": 0.02, "Ga": 0.0, "Po": 0.48}, "threshold_shift_V": -0.048, "largest_force_left_eV_per_angstrom": 0.055, "dopants": {"Ga": {"effective_coordination_number": 4.44, "oxygen_bond_angstrom": 1.894, "share_of_its_oxygens_on_Si": 0.5, "share_of_its_oxygens_on_Hf": 0.67}, "Po": {"effective_coordination_number": 4.12, "oxygen_bond_angstrom": 2.108, "share_of_its_oxygens_on_Si": 0.68, "share_of_its_oxygens_on_Hf": 0.37}}, "Si_O_Si_bridges": 35, "oxygens_on_one_Si": 27, "O_O_bonds": 0}, "structure_from_the_learned_potentials": {"cell_angstrom": [10.5, 10.5, 29.0], "elements": "Si O Si Si Si O O Si O O Si O O O O O Si O Si O O O O Si O Si Si O O O O Si O O O Si Si Si O O O Si Si Si Si O Si O O O O O O Si O O Si O O O O O O O O O Si O O Si O O Hf Hf O O O O Hf O Hf O O O O O O O Hf O O O O Hf Hf O O O Hf Hf O O Hf Hf O O O Hf O O O O O O O Hf Hf O Hf O O O O O O O O Hf O Hf O Hf Hf O O Hf O Hf O Hf O Hf Hf O Ga O O O O Ga Ga O Po O O O O O Po Po O O Ga O O Po", "tags": "0001010000011000011101010110001101000011101101101010110000110100111010112122212111221112112122221221222122112211222122111122111212112112212211111111111111111111111111", "positions_angstrom": [[4.517, 4.554, 6.136], [3.075, 4.313, 6.829], [4.161, 9.939, 6.153], [5.829, 2.273, 12.447], [8.043, 7.101, 6.218], [4.198, 0.563, 10.185], [4.951, 3.144, 5.479], [3.866, 0.668, 8.634], [1.1, 3.578, 8.496], [8.564, 9.489, 8.584], [5.426, 1.963, 6.496], [8.864, 7.343, 10.318], [9.96, 5.642, 12.028], [9.339, 2.092, 8.224], [1.422, 2.11, 6.388], [8.844, 5.83, 5.622], [1.598, 0.598, 6.969], [3.058, 8.525, 13.904], [3.622, 0.701, 11.688], [7.848, 9.65, 10.973], [9.036, 8.365, 6.28], [2.565, 8.66, 11.201], [6.899, 2.22, 7.062], [8.788, 4.505, 16.132], [2.257, 0.732, 8.448], [3.766, 8.354, 12.276], [8.956, 8.946, 10.042], [7.51, 6.721, 7.716], [4.508, 1.939, 7.85], [8.569, 0.456, 6.327], [5.256, 7.87, 11.79], [4.913, 5.31, 15.367], [5.689, 4.797, 7.243], [9.242, 0.846, 15.41], [2.621, 10.382, 5.934], [6.006, 6.187, 8.015], [9.541, 4.578, 6.338], [8.461, 1.982, 6.843], [1.138, 6.843, 14.405], [5.837, 6.044, 9.594], [6.022, 6.109, 16.224], [9.264, 9.726, 7.117], [2.686, 6.888, 14.097], [8.784, 0.979, 16.91], [1.624, 3.633, 6.943], [1.992, 0.747, 11.8], [9.994, 4.011, 12.023], [5.227, 0.574, 5.681], [6.374, 3.67, 11.816], [0.638, 4.596, 6.078], [3.255, 6.607, 12.6], [5.017, 7.252, 7.294], [7.409, 6.047, 12.258], [6.013, 7.701, 16.397], [9.304, 4.631, 7.971], [4.519, 5.859, 5.145], [5.155, 7.275, 5.668], [0.322, 10.137, 7.162], [6.707, 1.032, 11.958], [8.89, 4.67, 17.777], [6.736, 7.377, 5.284], [10.094, 3.502, 15.816], [4.384, 8.617, 5.246], [4.37, 9.854, 7.792], [5.565, 5.106, 13.899], [9.79, 3.551, 10.458], [8.838, 6.804, 11.867], [8.979, 3.137, 5.821], [4.542, 3.988, 16.247], [10.008, 3.449, 8.856], [10.484, 9.482, 10.347], [0.728, 3.288, 12.772], [3.666, 2.966, 22.335], [3.541, 9.32, 18.486], [8.909, 1.555, 21.85], [3.668, 1.594, 23.809], [1.918, 4.084, 22.033], [2.105, 2.912, 18.204], [0.167, 2.969, 22.33], [7.226, 2.617, 20.195], [5.518, 1.339, 19.753], [9.022, 5.937, 15.427], [5.414, 1.555, 21.849], [3.664, 6.853, 23.78], [7.405, 8.366, 16.798], [10.471, 7.839, 20.222], [5.4, 10.24, 18.399], [1.921, 9.34, 22.021], [5.191, 6.657, 19.697], [1.03, 5.454, 17.032], [7.166, 4.414, 23.854], [1.732, 0.104, 18.047], [3.663, 4.411, 23.855], [0.169, 8.224, 22.301], [5.414, 5.562, 23.419], [8.915, 4.081, 22.038], [9.168, 8.108, 12.8], [3.672, 9.65, 23.839], [8.919, 0.299, 23.427], [0.111, 6.9, 16.103], [5.414, 4.082, 22.043], [0.168, 4.414, 23.848], [7.169, 8.22, 22.305], [7.07, 9.243, 18.554], [0.165, 6.854, 23.773], [5.412, 6.809, 21.827], [3.776, 2.829, 20.206], [0.226, 9.147, 18.574], [5.423, 9.338, 22.024], [1.918, 6.813, 21.823], [1.439, 1.042, 14.896], [0.437, 5.318, 19.592], [7.163, 1.596, 23.811], [0.17, 9.651, 23.839], [0.168, 1.595, 23.8], [8.916, 1.404, 19.806], [3.67, 8.221, 22.303], [7.163, 6.854, 23.782], [4.016, 3.941, 18.473], [3.844, 8.136, 20.201], [7.299, 0.135, 20.024], [0.388, 8.942, 16.432], [8.91, 6.81, 21.824], [7.173, 9.651, 23.844], [8.925, 10.215, 18.027], [1.913, 7.987, 18.575], [3.537, 0.328, 19.875], [1.918, 5.562, 23.412], [6.22, 2.491, 14.011], [7.164, 2.968, 22.336], [0.127, 2.752, 20.127], [5.79, 2.262, 16.041], [8.916, 5.562, 23.414], [0.151, 0.161, 19.995], [4.234, 2.088, 12.252], [5.421, 0.3, 23.428], [1.922, 1.557, 21.848], [0.344, 3.842, 17.994], [8.918, 9.339, 22.022], [1.922, 0.3, 23.425], [3.228, 9.387, 16.409], [1.853, 1.455, 19.702], [10.426, 2.112, 14.228], [8.847, 3.485, 13.118], [7.2, 4.142, 13.626], [7.029, 7.792, 19.979], [5.153, 7.825, 17.885], [7.216, 1.24, 17.012], [7.436, 3.823, 15.6], [4.281, 9.708, 14.89], [1.636, 10.274, 16.134], [4.7, 0.878, 15.335], [0.898, 9.538, 12.143], [5.512, 8.404, 15.054], [3.533, 6.153, 15.248], [9.568, 7.448, 17.966], [9.604, 2.035, 17.884], [5.117, 2.314, 18.046], [9.075, 6.251, 19.549], [7.886, 10.096, 12.912], [5.685, 4.953, 18.939], [4.278, 10.0, 12.607], [1.818, 6.624, 19.85], [3.321, 5.647, 19.447], [9.684, 0.61, 12.798], [5.407, 5.79, 11.587]]}, "structure_after_r2SCAN": {"cell_angstrom": [10.5, 10.5, 29.0], "elements": "Si O Si Si Si O O Si O O Si O O O O O Si O Si O O O O Si O Si Si O O O O Si O O O Si Si Si O O O Si Si Si Si O Si O O O O O O Si O O Si O O O O O O O O O Si O O Si O O Hf Hf O O O O Hf O Hf O O O O O O O Hf O O O O Hf Hf O O O Hf Hf O O Hf Hf O O O Hf O O O O O O O Hf Hf O Hf O O O O O O O O Hf O Hf O Hf Hf O O Hf O Hf O Hf O Hf Hf O Ga O O O O Ga Ga O Po O O O O O Po Po O O Ga O O Po", "tags": "0001010000011000011101010110001101000011101101101010110000110100111010112122212111221112112122221221222122112211222122111122111212112112212211111111111111111111111111", "positions_angstrom": [[4.517, 4.554, 6.136], [3.075, 4.313, 6.829], [4.161, 9.939, 6.153], [5.85, 2.453, 12.405], [8.043, 7.101, 6.218], [4.212, 0.615, 10.187], [4.951, 3.144, 5.479], [3.866, 0.668, 8.634], [1.1, 3.578, 8.496], [8.564, 9.489, 8.584], [5.426, 1.963, 6.496], [8.823, 7.459, 10.382], [9.951, 5.775, 12.024], [9.339, 2.092, 8.224], [1.422, 2.11, 6.388], [8.844, 5.83, 5.622], [1.598, 0.598, 6.969], [3.004, 8.682, 13.859], [3.628, 0.87, 11.668], [7.865, 9.806, 10.969], [9.036, 8.365, 6.28], [2.555, 8.824, 11.196], [6.899, 2.22, 7.062], [8.756, 4.727, 16.092], [2.257, 0.732, 8.448], [3.747, 8.497, 12.263], [8.958, 9.043, 10.06], [7.51, 6.721, 7.716], [4.508, 1.939, 7.85], [8.569, 0.456, 6.327], [5.24, 8.038, 11.789], [4.885, 5.539, 15.329], [5.689, 4.797, 7.243], [9.196, 1.074, 15.337], [2.621, 10.382, 5.934], [6.006, 6.187, 8.015], [9.541, 4.578, 6.338], [8.461, 1.982, 6.843], [1.088, 7.023, 14.358], [5.8, 6.072, 9.594], [6.014, 6.379, 16.118], [9.264, 9.726, 7.117], [2.638, 7.056, 14.06], [8.752, 1.22, 16.843], [1.624, 3.633, 6.943], [1.996, 0.926, 11.754], [9.973, 4.149, 11.987], [5.227, 0.574, 5.681], [6.359, 3.86, 11.781], [0.638, 4.596, 6.078], [3.236, 6.752, 12.579], [5.017, 7.252, 7.294], [7.4, 6.193, 12.339], [5.991, 7.972, 16.281], [9.304, 4.631, 7.971], [4.519, 5.859, 5.145], [5.155, 7.275, 5.668], [0.322, 10.137, 7.162], [6.729, 1.203, 11.944], [8.864, 4.915, 17.732], [6.736, 7.377, 5.284], [10.066, 3.736, 15.763], [4.384, 8.617, 5.246], [4.37, 9.854, 7.792], [5.493, 5.243, 13.869], [9.772, 3.624, 10.449], [8.83, 6.949, 11.939], [8.979, 3.137, 5.821], [4.52, 4.234, 16.233], [10.008, 3.449, 8.856], [10.483, 9.589, 10.348], [0.727, 3.46, 12.73], [3.649, 3.228, 22.257], [3.521, 9.57, 18.409], [8.892, 1.817, 21.772], [3.651, 1.856, 23.732], [1.902, 4.346, 21.955], [2.087, 3.179, 18.134], [0.15, 3.232, 22.252], [7.209, 2.869, 20.12], [5.5, 1.57, 19.689], [8.97, 6.154, 15.372], [5.398, 1.818, 21.771], [3.647, 7.116, 23.702], [7.378, 8.665, 16.662], [10.415, 8.121, 20.152], [5.376, 10.478, 18.349], [1.904, 9.603, 21.943], [5.183, 6.924, 19.61], [0.976, 5.732, 16.982], [7.15, 4.677, 23.776], [1.713, 0.351, 17.976], [3.646, 4.674, 23.777], [0.153, 8.486, 22.223], [5.398, 5.824, 23.341], [8.898, 4.343, 21.96], [9.149, 8.265, 12.849], [3.656, 9.912, 23.761], [8.903, 0.562, 23.349], [0.038, 7.148, 16.046], [5.398, 4.344, 21.965], [0.152, 4.676, 23.77], [7.152, 8.483, 22.228], [7.061, 9.503, 18.445], [0.149, 7.116, 23.695], [5.395, 7.071, 21.749], [3.757, 3.082, 20.134], [0.195, 9.4, 18.512], [5.407, 9.601, 21.946], [1.902, 7.076, 21.745], [1.432, 1.233, 14.814], [0.409, 5.597, 19.54], [7.147, 1.858, 23.733], [0.154, 9.914, 23.761], [0.152, 1.857, 23.722], [8.89, 1.666, 19.734], [3.654, 8.484, 22.225], [7.147, 7.116, 23.704], [4.011, 4.194, 18.416], [3.83, 8.39, 20.121], [7.296, 0.375, 19.934], [0.369, 9.185, 16.367], [8.894, 7.072, 21.746], [7.156, 9.913, 23.767], [8.919, 10.459, 17.943], [1.885, 8.241, 18.531], [3.505, 0.577, 19.801], [1.901, 5.824, 23.334], [6.231, 2.665, 13.975], [7.147, 3.23, 22.258], [0.105, 3.023, 20.043], [5.76, 2.491, 15.997], [8.899, 5.824, 23.336], [0.132, 0.428, 19.918], [4.253, 2.266, 12.183], [5.405, 0.562, 23.35], [1.906, 1.82, 21.77], [0.321, 4.111, 17.951], [8.902, 9.601, 21.944], [1.905, 0.562, 23.347], [3.22, 9.612, 16.333], [1.837, 1.714, 19.624], [10.42, 2.32, 14.188], [8.823, 3.634, 13.082], [7.185, 4.349, 13.587], [7.052, 8.022, 19.864], [5.151, 8.076, 17.786], [7.175, 1.422, 16.943], [7.398, 4.048, 15.567], [4.229, 9.968, 14.776], [1.63, 10.5, 16.08], [4.638, 1.125, 15.317], [0.915, 9.736, 12.1], [5.481, 8.673, 14.941], [3.5, 6.373, 15.229], [9.5, 7.714, 17.906], [9.562, 2.289, 17.81], [5.124, 2.57, 18.004], [9.054, 6.526, 19.5], [7.913, 10.293, 12.87], [5.682, 5.22, 18.874], [4.244, 10.188, 12.649], [1.811, 6.864, 19.783], [3.317, 5.903, 19.374], [9.707, 0.786, 12.752], [5.409, 5.955, 11.584]]}, "run_times": ["melt and quench of 2 cells with the learned potential PET-MAD, 64 runs (166 atoms): 2,006 to 6,921 s each on 4 vCPUs (AMD EPYC, Intel Xeon).", "r²SCAN relaxation, 128 runs (166 atoms): 451 to 1,874 s each on 16 vCPUs (AMD EPYC, Intel Xeon).", "HSE06 single point, 4 runs (166 atoms): 658 to 1,834 s each on 16 vCPUs (AMD EPYC, Intel Xeon)."]}